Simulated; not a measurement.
{"formula": "Au2RhIn", "space_group": "I-4m2", "property": "Bader charges", "method": {"name": "r²SCAN, with Bader's analysis of the density", "program": "our DFT code", "known_error": "In our tests on over 100 crystals, our DFT code's and VASP's mean charges of an element differed by 0.01 e in the median, and by about 0.3 e at most, in perchlorates, where our DFT code's match a calculation with all the electrons."}, "notes": ["A Bader charge is not an oxidation state: in a salt it's usually smaller, and in an alloy it also counts how the atoms share the space.", "Our own script averages the atoms' charges, and gives any maximum of the density on a bond between two like atoms of a non-metal or metalloid to those atoms.", "Electrons between the atoms, as in an electride, count as an atom's unless the density has a maximum there.", "The values leave out spin–orbit coupling."], "caution": "The crystal's structure or ground state is in some doubt; see the notes after the results.", "structure": {"cell": {"a": 4.184, "c": 7.793}, "sites": [["Au", "2a", 0, 0, 0], ["Au", "2c", 0, 0.5, 0.25], ["Rh", "2b", 0, 0, 0.5], ["In", "2d", 0, 0.5, 0.75]], "relaxed_in": "r²SCAN", "starting_structure": "a calculated one from the Alexandria database"}, "values": {"mean_charges_e": {"Au": -0.35, "Rh": -0.22, "In": 0.92}, "mean_basin_volumes_Å3": {"Au": 18.4, "Rh": 16.8, "In": 14.5}}, "ground_state": {"method": "r²SCAN", "program": "our DFT code", "energy_above_hull_meV_per_atom": 75, "magnetic_order": "none"}, "notes_on_the_results": {"notes": ["The remaining notes are on the crystal's structure and ground state.", "Another structure of this formula, one from Alexandria in space group P4/mmm, lies 58 meV per atom below the crystal."]}, "run_times": {"this_property": ["Our DFT code, r²SCAN single point with Bader charges (4 atoms, 3,456 k-points): 30 s on 4 vCPUs (Intel Xeon)."]}}